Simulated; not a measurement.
{"formula": "Pb2NbO2(SeO3)2Cl", "space_group": "P2_1", "property": "point defect", "of": {"defect": "N on O's site", "site": ["O", "2a", 0.4383, 0.2198, 0.3672]}, "method": {"name": "HSE06 supercell at one k-point, with the atoms held where r²SCAN left them after a search in PBEsol, and corrected for its size", "program": "VASP 6.6.1, with our DFT code for the band gap and the permittivities, and pydefect 0.10.1 for the correction", "known_error": "Only two deep acceptors' levels were checked, which were 0.06 and 0.13 eV deeper than measured; it binds localised holes less deeply than our study in r²SCAN, by up to 2 eV in the widest gaps."}, "notes": ["VASP then ran HSE06 on six of the defect's structures and on the perfect cell, with the atoms held. Those are the states that were stable in r²SCAN or might become so, and the hybrid hasn't tested any other charge. The valence-band top is the perfect cell's highest level, moved by r²SCAN's step from its k-point to the true top, and the gap of 3.6 eV is HSE06's by our DFT code. These values leave out spin–orbit coupling, which hardly changes the ground state's gap.", "In such a compound of Nb and Pb, HSE06's gap may be too wide as well as too narrow, and the levels' depths err with it.", "The remaining notes are on the crystal's structure and ground state.", "The gap in r²SCAN is typically 20 to 30% too narrow, by our tests."], "caution": "Some of these results are doubtful; see the notes after them.", "values": {"host_band_gap_eV": 3.59, "stable_charges": [3, -1], "further_charges_may_be_stable": true, "transition_levels": [{"charges": "+3/-1", "above_valence_band_eV": 1.38, "below_conduction_band_eV": 2.21}]}, "structure": {"cell": {"a": 8.656, "b": 5.429, "c": 10.803, "beta": 112.31}, "sites": [["Pb", "2a", 0.1837, 0, 0.202], ["Pb", "2a", 0.3122, 0.4523, 0.5213], ["Nb", "2a", 0.342, 0.4465, 0.9302], ["Se", "2a", 0.1142, 0.9479, 0.7932], ["Se", "2a", 0.483, 0.4443, 0.2715], ["Cl", "2a", 0.1421, 0.9306, 0.4523], ["O", "2a", 0.0918, 0.3998, 0.2654], ["O", "2a", 0.1262, 0.2184, 0.8807], ["O", "2a", 0.1759, 0.7344, 0.923], ["O", "2a", 0.3185, 0.3815, 0.1267], ["O", "2a", 0.3289, 0.505, 0.7648], ["O", "2a", 0.421, 0.6967, 0.3339], ["O", "2a", 0.4383, 0.2198, 0.3672], ["O", "2a", 0.4695, 0.1415, 0.9637]], "relaxed_in": "r²SCAN", "starting_structure": "a measured one from the Crystallography Open Database"}, "ground_state": {"method": "r²SCAN", "program": "our DFT code", "energy_above_hull_meV_per_atom": 0, "magnetic_order": "none"}, "notes_on_the_results": {"notes": ["Charges from +3 to −1 were calculated, in a supercell of 56 atoms whose images lie 10.2 Å apart. There, at one mean-value k-point, away from Γ, VASP relaxed 17 defect structures with PBEsol, and then, with r²SCAN, the best at each charge that the defect held. A relaxation stops, often at its first step in the second functional, once it is predicted to gain under 4 meV more in the first or 8 meV in the second, and that gain is counted. One that runs out of steps may have up to 50 meV left. The size correction (after Kumagai and Oba) uses a static permittivity of 13 to 29 by axis. Of three sites it is on the one that is lowest at a charge of −1, by 0.26 and 0.56 eV in PBEsol. Its other charges were started only there, and on another site its levels may differ. Of the eight sites that O has, only three were calculated.", "As the Fermi level rises through the gap, the defect's charge goes from +3 to −1. (+3/−1) lies 1.38 eV above the valence-band top and 2.21 eV below the conduction-band bottom. It takes more than one electron at once (negative U), and there the charge +2 lies 0.02 eV higher, +1 lies 0.64 eV higher and 0 lies 0.17 eV higher.", "Counting from the valence-band top, the study from r²SCAN's energies, in the same gap, has (+3/0) at 1.36 eV; (0/−1) at 1.41 eV. That study's energy at a charge of 0 isn't plain r²SCAN's, whose self-interaction tends to spread a carrier. The trapped hole's energy is taken from its orbital, as calculated in the same structure without that carrier.", "At a charge of −1, it has 1 Se at 1.74 Å and 1 Pb at 2.36 Å, where O had 1 Se at 1.73 Å and 1 Pb at 2.50 Å. At a charge of +3, it has 1 O at 1.19 Å, where O had 1 Se at 1.73 Å (of which 1 Se is now 2.07 Å away), and lies 1.4 Å off the site, and one Se atom has moved 1.2 Å away from the defect's site.", "At a charge of +3, HSE06 leaves a force of 0.7 eV/Å, net of any in the perfect cell, on an atom, so that state might gain up to some tenths of an eV by relaxing. With self-interaction taken out, the study in r²SCAN traps a hole 1.41 eV from the valence-band top, at a charge of 0. Methods can differ by half an eV or more on such a carrier, even on one structure.", "No charge more positive than +3 was calculated, though it may reach one, so a level may be missing. Only the nearest neighbours are listed, so longer bonds may be left out."]}, "run_times": {"this_property": ["Our DFT code, r²SCAN single point (28 atoms, 24 k-points): 23 s on 4 vCPUs (AMD EPYC).", "Our DFT code, r²SCAN single point (28 atoms, 96 k-points): 22 s on 16 vCPUs (AMD EPYC).", "Our DFT code, HSE06 single point with band energies (28 atoms, 30 k-points, bands at 2 k-points): 3.6 min on 32 vCPUs (Intel Xeon).", "Our DFT code, r²SCAN single point with band energies (28 atoms, 50 k-points, bands at 4 k-points): 15 s on 16 vCPUs (AMD EPYC).", "Our DFT code, r²SCAN DFPT Γ-point phonons, permittivity and Born charges with their ground state (28 atoms, 36 k-points, further k-points of its own for the field's response): 2.9 min on 16 vCPUs (AMD EPYC).", "pydefect, finite-size charge corrections, 31 runs: 2 to 4 s each on 4 vCPUs, summing to 78 s.", "Its runs, timed or not, include those on the perfect crystal, and the semilocal search for the defect's structures."]}}